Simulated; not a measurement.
{"formula": "Rb4I3Cl", "space_group": "Cmmm", "property": "band gap", "method": {"name": "HSE06, without phonons or spin–orbit coupling, but for the values that name the coupling", "program": "dft"}, "notes": ["The change that spin–orbit coupling makes to the gap is from HSE06 made self-consistent with it."], "structure": {"cell": {"a": 10.093, "b": 14.25, "c": 5.033}, "sites": [["Rb", "4g", 0.2308, 0, 0], ["Rb", "4j", 0, 0.239, 0.5], ["I", "2c", 0.5, 0, 0.5], ["I", "4e", 0.25, 0.25, 0], ["Cl", "2d", 0, 0, 0.5]], "relaxed_in": "r²SCAN+rVV10", "starting_structure": "a calculated one from the Alexandria database"}, "values": {"band_gap_eV": 4.81, "gap_type": "direct", "valence_top_at": "Γ", "conduction_bottom_at": "Γ", "least_direct_gap_eV": 4.81, "band_gap_with_spin_orbit_eV": 4.52, "least_direct_gap_with_spin_orbit_eV": 4.52}, "ground_state": {"method": "r²SCAN+rVV10", "program": "dft", "energy_above_hull_meV_per_atom": 20, "band_gap_eV": 4.27, "band_gap_with_spin_orbit_eV": 4.01, "magnetic_order": "none"}, "notes_on_the_results": {"on_the_method": {"known_error": "In our tests on ten ionic halides to which it gave 4 to 6 eV, HSE06 was 1.1 to 2.6 eV narrower than the measured band gap."}}, "run_times": {"this_property": ["HSE06 single point, 2 runs (8 atoms): 9 s (16 k-points) and 15 s (12 k-points) on 16 vCPUs (Intel Xeon).", "HSE06+SOC single point (8 atoms, 12 k-points): 43 s on 16 vCPUs (Intel Xeon).", "Together these used 18 vCPU-minutes."]}}